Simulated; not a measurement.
{"formula": "K2LiCrBr6", "space_group": "P-3m1", "property": "band gap and magnetic moments under pressure", "method": {"name": "r²SCAN+U+rVV10 (U = 1 eV on Cr), from cells of slightly less and more volume with the shape and atoms relaxed, at 0 K", "program": "dft", "known_error": "In our tests of r²SCAN on nine mostly stiff crystals without moments, the gap's dE/d ln V was on average 1.0 eV from the measured one and its dE/dP 7 meV per GPa, though a soft crystal's error per GPa can be many times that, and those tests say nothing of a magnet's slopes."}, "notes": ["The remaining notes are on the crystal's structure and ground state.", "In our tests on five chlorides and bromides, the gap in r²SCAN with a U was up to 1.5 eV too narrow.", "r²SCAN+U+rVV10 can choose the wrong magnetic order, or give one to a crystal that really has none."], "caution": "Some of these results are doubtful; see the notes after them.", "structure": {"cell": {"a": 7.212, "c": 6.307}, "sites": [["K", "2d", "1/3", "2/3", 0.2926], ["Li", "1a", 0, 0, 0], ["Cr", "1b", 0, 0, 0.5], ["Br", "6i", 0.1638, 0.8362, 0.7328]], "relaxed_in": "r²SCAN+U+rVV10 (U = 1 eV on Cr)", "starting_structure": "a calculated one, made by putting other elements into a structure from the Materials Project or the Crystallography Open Database and relaxing it with the learned potential PET-OMat"}, "values": {"gap_slope_with_pressure_meV_per_GPa": null, "gap_slope_with_log_volume_eV": null, "least_direct_gap_slope_with_log_volume_eV": null, "log_moment_slope_with_log_volume": null, "hydrostatic_bulk_modulus_GPa": null}, "ground_state": {"method": "r²SCAN+U+rVV10", "program": "dft", "energy_above_hull_meV_per_atom": 1, "band_gap_eV": 2.11, "magnetic_order": "antiferromagnetic"}, "notes_on_the_results": {"notes": ["Under pressure the cell has a strain that costs next to nothing, so no slope is given.", "Its elastic constants didn't settle whether the structure is mechanically stable, and these results are for it with its symmetry kept."]}, "run_times": {"this_property": ["r²SCAN+U+rVV10 relaxation in a fixed cell, 5 runs (20 atoms, 75 k-points, spin-polarised): from 30 s (2 steps) to 1.8 min (4 steps) on 16 vCPUs (Intel Xeon), summing to 4.4 min."]}}